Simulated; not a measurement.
{"formula": "Ag2Cr2O7", "space_group": "P-1", "property": "relaxed structure and formation energy", "method": {"name": "r²SCAN", "program": "dft", "known_error": "On oxides and halides in our tests, it missed measured formation enthalpies by 0.07 eV per atom and volumes by 1% on average. Its competing phases and elements may have used any of our builds. Put on one zero, their energies agreed within 0.13 meV per atom in nine of ten, but about one magnetic run in fifty ended in another state."}, "notes": ["DFT took every step of the relaxation. No distortion of lower symmetry was looked for, except any that an order of spins or orbitals brings, so the crystal may be unstable against one.", "The hull is built from a list of measured and predicted phases of these elements, in the same method. Most of those were relaxed by a learned potential and then loosely by DFT, which in a few left the potential's cell as it was.", "In our tests the cohesive energies of 22 transition metals missed by 0.4 eV per atom on average, and a compound carries its elements' errors in proportion.", "A label such as Ag1 counts that element's sites, in the structure's order.", "The formation energy is relative to fcc Ag, antiferromagnetic bcc Cr and O₂ molecules.", "Our list of phases has no other structure of this formula, so none was compared.", "The gap in r²SCAN is typically 20 to 30% too narrow, by our tests."], "caution": "Some of these results are doubtful; see the notes after them.", "structure": {"cell": {"a": 6.529, "b": 6.843, "c": 7.091, "alpha": 91.83, "beta": 112.16, "gamma": 94.39}, "sites": [["Ag", "2i", 0.2327, 0.1306, 0.4544], ["Ag", "2i", 0.2549, 0.6505, 0.181], ["Cr", "2i", 0.2555, 0.1594, 0.9809], ["Cr", "2i", 0.3, 0.6559, 0.6852], ["O", "2i", 0.0463, 0.6394, 0.6637], ["O", "2i", 0.1278, 0.3508, -0.0031], ["O", "2i", 0.1666, 0.0674, 0.7485], ["O", "2i", 0.231, 0.0016, 0.1398], ["O", "2i", 0.343, 0.7955, 0.5174], ["O", "2i", 0.3882, 0.4424, 0.6659], ["O", "2i", 0.4609, 0.7566, 0.9358]], "relaxed_in": "r²SCAN", "before_relaxation": {"source": "a measured one from the Crystallography Open Database", "space_group": "P-1", "cell": {"a": 6.544, "b": 6.968, "c": 7.148, "alpha": 91.05, "beta": 110.82, "gamma": 96.11}, "sites": [["Ag", "2i", 0.2346, 0.1357, 0.4534], ["Ag", "2i", 0.2539, 0.6544, 0.1852], ["Cr", "2i", 0.2601, 0.1625, 0.9827], ["Cr", "2i", 0.2981, 0.6546, 0.6891], ["O", "2i", 0.0435, 0.632, 0.6689], ["O", "2i", 0.1351, 0.348, 0.0005], ["O", "2i", 0.1703, 0.0678, 0.7535], ["O", "2i", 0.2345, 0.0039, 0.1419], ["O", "2i", 0.3471, 0.7997, 0.5253], ["O", "2i", 0.383, 0.4459, 0.6657], ["O", "2i", 0.4533, 0.7536, 0.9398]]}}, "values": {"formation_energy_eV_per_atom": -1.38, "energy_above_hull_meV_per_atom": 0, "cohesive_energy_eV_per_atom": 4.34, "band_gap_eV": 1.46, "gap_is_direct": false, "least_direct_gap_eV": 1.5, "density_g_per_cm3": 4.91, "volume_Å3_per_atom": 13.27, "magnetic_order": "none", "dimensions_of_bonding": 3, "is_polar": false, "nearest_neighbours_Å": {"Cr–O": 1.6, "Ag–O": 2.31}, "neighbours": {"Ag1": "7 O at 2.33 to 2.71 Å", "Ag2": "6 O at 2.31 to 2.66 Å", "Cr1 and Cr2": "4 O at 1.60 to 1.77 Å [CrO₄ tetrahedron, uneven bonds, angles 106 to 113°]", "O1": "1 Cr at 1.60 Å and 1 Ag at 2.42 Å (Cr–O–Ag 131°)", "O2, O4 and O6": "1 Cr at 1.63 Å and 2 Ag at 2.31 to 2.48 Å", "O3": "1 Cr at 1.61 Å and 2 Ag at 2.33 and 2.68 Å", "O5": "1 Cr at 1.64 Å and 3 Ag (1 at 2.39, 1 at 2.46 and 1 at 2.71 Å)", "O7": "2 Cr at 1.76 and 1.77 Å (124° apart) and 1 Ag at 2.66 Å"}, "shortest_distances_of_other_pairs_Å": {"Cr–Cr": 3.11, "Ag–Cr": 3.43, "Ag–Ag": 3.55}, "lowest_mixture_of_other_formulas": [{"formula": "Ag2CrO4", "space_group": "Pnma", "share_of_atoms": 0.509, "formation_energy_eV_per_atom": -1.17, "structure_is_from": "the Materials Project"}, {"formula": "AgCr3O8", "space_group": "C2/m", "share_of_atoms": 0.436, "formation_energy_eV_per_atom": -1.752, "structure_is_from": "the Materials Project"}, {"formula": "O2", "space_group": "C2/m", "share_of_atoms": 0.054, "formation_energy_eV_per_atom": -0.028, "structure_is_from": "the Materials Project"}], "energy_above_that_mixture_meV_per_atom": -19}, "measured": ["Measured at an unlisted temperature: a = 6.544 Å, b = 6.968 Å, c = 7.148 Å, α = 91.05°, β = 110.82° and γ = 96.11° (Durif and Averbuch-Pouchot, Acta Crystallographica B, 1978; COD 1007030). The relaxed volume is 3.5% smaller. In the measured cell, the relaxed fractional coordinates put every atom within 0.07 Å of its measured place.", "Measured: density 4.77 g/cm³.", "Measured: density 4.77 g/cm³ (298 K).", "Measured: formation enthalpy -1218 kJ/mol (298 K).", "Measured: volume 13.74 Å³/atom (diffraction)."], "notes_on_the_results": {"notes": ["Through its 7 O, Ag1 shares edges with 4 Ag, and corners with 7 Cr. Through its 6 O, Ag2 shares edges with 3 Ag, and corners with 7 Cr. Through its 4 O, each Cr shares corners with 7 Ag and 1 Cr (Cr–O–Cr 124°).", "Started from a learned potential's guess instead, DFT relaxes the crystal into another form, which isn't clearly lower.", "No moments survive from a start with parallel spins.", "The band gap is indirect, from a point near k = (−0.06, 0.08, 0.36) to a point near k = (0.11, 0.22, 0.07). At their nearest, the two edges' k-points lie 0.29 Å⁻¹ apart. The least direct gap lies at a point near k = (−0.06, 0.08, 0.29). Here k is in the reciprocal axes of the conventional cell."]}, "run_times": {"relaxation_and_ground_state": ["The learned potential PET-OMat, first guess at the structure, which DFT may not use (22 atoms): 18 s on 4 vCPUs (AMD EPYC).", "r²SCAN single point, 4 runs (22 atoms): from 10 s (36 k-points, spin-polarised) to 18 s (150 k-points) on 16 vCPUs (AMD EPYC), summing to 53 s.", "r²SCAN relaxation, 4 runs (22 atoms): from 8 s (36 k-points, 2 steps) to 22 s (36 k-points, 10 steps) on 16 vCPUs (AMD EPYC), summing to 48 s.", "r²SCAN single point with band energies, 4 runs (22 atoms, 36 k-points): from 6 s (bands at 15 k-points) to 18 s (bands at 141 k-points) on 16 vCPUs (AMD EPYC), summing to 41 s.", "Together these used 39 vCPU-minutes."]}}